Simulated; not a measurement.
{"formula": "MoCr2Si6", "space_group": "C222", "property": "orbital make-up of the electronic states", "method": {"name": "r²SCAN, with Löwdin's projections of the states", "program": "our DFT code", "known_error": "In our tests on 61 crystals, our DFT code and VASP agreed within 0.05 eV on a centre and 1 point on a share nine times in ten, but another choice of orbitals often changes a share by 10 to 60% of itself, and typically moves a centre by 0.1 eV, or by 0.3 for an early metal's d and 0.7 for a metal's p."}, "notes": ["Our DFT code projects the states on free atoms' orbitals, made orthogonal by Löwdin's method, and our own script averages over energy, so counts and shares are approximate.", "A shell's centre is the mean energy of the middle 80% of its filled states, over all its element's atoms, and its marks are the means around their 10% and 90% points. Its count includes its share of the bonds, so a formally empty shell has one too.", "Energies are from the valence-band top, and states are counted down to −17 eV. A shell may have gaps between its marks, so its centre is a mean and needn't be a level. Weight in a distant band can pull a mark far out, and the centre too.", "The shares of the highest filled and the lowest empty state are means over any states that are degenerate with them. Those within 0.3 eV can differ, since a flatter band nearby can outweigh that state.", "The rest of the states lies in shells that aren't named, such as most elements' outer s, or in no orbital, as between the atoms. Most metals' empty p shells aren't projected on, so their neighbours' counts and shares take in part of that weight.", "The remaining notes are on the crystal's structure and ground state.", "r²SCAN puts the magnetic metals Cr, Fe and Co too low in energy beside many of their compounds, so one that has been made can seem unstable, most of all where that element is among its competing phases.", "In an intermetallic compound, boride, carbide or silicide of a transition metal, the gap in r²SCAN can be too wide as well as too narrow."], "values": {"filled_shells": {"Mo 4d": {"electrons_per_atom": 5.8, "centre_eV": -3.56, "lower_mark_eV": -8.0, "upper_mark_eV": -1.0}, "Cr 3d": {"electrons_per_atom": 5.6, "centre_eV": -2.36, "lower_mark_eV": -6.1, "upper_mark_eV": -0.6}, "Si 3p": {"electrons_per_atom": 2.7, "centre_eV": -5.47, "lower_mark_eV": -10.9, "upper_mark_eV": -2.3}}, "shares_within_0.3_eV_of_the_valence_band_top_percent": {"Cr 3d": 67, "Mo 4d": 17, "Si 3p": 9, "the rest": 7}, "shares_within_0.3_eV_of_the_conduction_band_bottom_percent": {"Cr 3d": 64, "Si 3p": 15, "Mo 4d": 13, "the rest": 7}, "shares_of_the_highest_filled_state_percent": {"Cr 3d": 56, "Mo 4d": 23, "Si 3p": 12, "the rest": 8}, "shares_of_the_lowest_empty_state_percent": {"Cr 3d": 49, "Si 3p": 24, "Mo 4d": 23, "the rest": 4}}, "structure": {"cell": {"a": 4.468, "b": 7.693, "c": 6.399}, "sites": [["Mo", "2a", 0, 0, 0], ["Cr", "4k", 0.25, 0.25, 0.6649], ["Si", "4g", 0, 0.3335, 0], ["Si", "8l", 0.2442, 0.4154, 0.3392]], "relaxed_in": "r²SCAN", "starting_structure": "a calculated one from the Alexandria database"}, "ground_state": {"method": "r²SCAN", "program": "our DFT code", "energy_above_hull_meV_per_atom": 48, "magnetic_order": "none"}, "run_times": {"this_property": ["Our DFT code, r²SCAN single point with density of states (9 atoms, 320 k-points, 1,764-point k-mesh for the density of states): 16 s on 16 vCPUs (AMD EPYC)."]}}